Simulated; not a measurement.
{"formula": "(NH4)2NbOF5", "space_group": "C2/c", "property": "electric field gradients and quadrupole couplings", "method": {"name": "r²SCAN+rVV10", "program": "dft", "known_error": "In our tests on 74 crystals, 83 quadrupole couplings of various elements lay typically 10% from the measured ones, and within 25% four times in five, though small ones can be far off."}, "notes": ["The gradients are for atoms at rest. Vzz is the tensor's principal value of largest size. A coupling is the size of eQVzz/h, for the isotope's tabulated quadrupole moment Q (Stone, IAEA, INDC(NDS)-0833, 2021). A site's number counts its element's sites in the structure's order.", "Our tests had no ²H, and no ¹⁴N in a molecule. Where water or a CH₃, NH₃ or NH₄ group turns, a measured coupling is an average, and can be far smaller.", "The remaining notes are on the crystal's structure and ground state.", "In a wide-gap oxide of Ti, V, Nb, Ta, Mo or W, the gap in r²SCAN+rVV10 is typically 0 to 15% below the measured edge of absorption, by our tests."], "caution": "Some of these results are doubtful; see the notes after them.", "structure": {"cell": {"a": 20.089, "b": 5.881, "c": 14.172, "beta": 134.69}, "sites": [["N", "8f", 0.1202, 0.2452, 0.3026], ["N", "8f", 0.1391, 0.2527, 0.6694], ["H", "8f", 0.0594, 0.1533, 0.2356], ["H", "8f", 0.0899, 0.3382, 0.5815], ["H", "8f", 0.1067, 0.4119, 0.3074], ["H", "8f", 0.1261, 0.2713, 0.7279], ["H", "8f", 0.1377, 0.082, 0.6517], ["H", "8f", 0.1518, 0.2428, 0.2686], ["H", "8f", 0.1639, 0.1717, 0.3946], ["H", "8f", 0.2048, 0.3112, 0.7188], ["Nb", "8f", 0.1237, 0.2513, 0.9741], ["O", "8f", 0.105, 0.2861, 0.8342], ["F", "8f", 0.0316, 0.0146, 0.9105], ["F", "8f", 0.0358, 0.4773, 0.9346], ["F", "8f", 0.1615, 0.2086, 0.1572], ["F", "8f", 0.213, 0.0018, 0.0517], ["F", "8f", 0.2207, 0.4785, 0.0816]], "relaxed_in": "r²SCAN+rVV10", "starting_structure": "a measured one from the Crystallography Open Database"}, "values": {"sites": {"N1": {"Vzz_1e21_V_per_m2": -0.62, "asymmetry": 0.81, "isotope": "14N", "quadrupole_coupling_size_MHz": 0.305, "highest_NQR_line_MHz": 0.29}, "N2": {"Vzz_1e21_V_per_m2": -0.38, "asymmetry": 0.76, "isotope": "14N", "quadrupole_coupling_size_MHz": 0.186, "highest_NQR_line_MHz": 0.175}, "H1": {"Vzz_1e21_V_per_m2": 2.98, "asymmetry": 0.0, "isotope": "2H", "quadrupole_coupling_size_MHz": 0.206, "highest_NQR_line_MHz": 0.155}, "H2": {"Vzz_1e21_V_per_m2": 3.04, "asymmetry": 0.01, "isotope": "2H", "quadrupole_coupling_size_MHz": 0.21, "highest_NQR_line_MHz": 0.158}, "H3": {"Vzz_1e21_V_per_m2": 2.74, "asymmetry": 0.02, "isotope": "2H", "quadrupole_coupling_size_MHz": 0.189, "highest_NQR_line_MHz": 0.143}, "H4": {"Vzz_1e21_V_per_m2": 2.66, "asymmetry": 0.02, "isotope": "2H", "quadrupole_coupling_size_MHz": 0.184, "highest_NQR_line_MHz": 0.139}, "H5": {"Vzz_1e21_V_per_m2": 2.78, "asymmetry": 0.02, "isotope": "2H", "quadrupole_coupling_size_MHz": 0.192, "highest_NQR_line_MHz": 0.145}, "H6": {"Vzz_1e21_V_per_m2": 2.73, "asymmetry": 0.03, "isotope": "2H", "quadrupole_coupling_size_MHz": 0.189, "highest_NQR_line_MHz": 0.143}, "H7": {"Vzz_1e21_V_per_m2": 3.1, "asymmetry": 0.03, "isotope": "2H", "quadrupole_coupling_size_MHz": 0.214, "highest_NQR_line_MHz": 0.162}, "H8": {"Vzz_1e21_V_per_m2": 3.0, "asymmetry": 0.01, "isotope": "2H", "quadrupole_coupling_size_MHz": 0.207, "highest_NQR_line_MHz": 0.156}, "Nb": {"Vzz_1e21_V_per_m2": -6.95, "asymmetry": 0.44, "Vzz_axis": "towards a neighbouring O", "isotope": "93Nb", "quadrupole_coupling_size_MHz": 53.8, "highest_NQR_line_MHz": 8.82}, "O": {"Vzz_1e21_V_per_m2": -3.56, "asymmetry": 0.38, "isotope": "17O", "quadrupole_coupling_size_MHz": 2.21, "highest_NQR_line_MHz": 0.645}, "F1": {"Vzz_1e21_V_per_m2": 5.15, "asymmetry": 0.23}, "F2": {"Vzz_1e21_V_per_m2": 4.57, "asymmetry": 0.37}, "F3": {"Vzz_1e21_V_per_m2": 3.58, "asymmetry": 0.21}, "F4": {"Vzz_1e21_V_per_m2": 4.64, "asymmetry": 0.72}, "F5": {"Vzz_1e21_V_per_m2": 4.56, "asymmetry": 0.87}}}, "ground_state": {"method": "r²SCAN+rVV10", "program": "dft", "energy_above_hull_meV_per_atom": 0, "magnetic_order": "none"}, "notes_on_the_results": {"notes": ["By Löwdin's projections, Nb's d orbitals hold 2.85 electrons, and dxy + dx²−y² − (dxz + dyz)/2 − dz² is −0.30, with z along the axis of Vzz. These counts move charge from anions to cations, so they compare only between sites with like neighbours, and to about 0.03 electron. A positive imbalance makes Vzz more positive, but uneven p orbitals, which aren't counted, often outweigh it.", "Where the asymmetry is near 1, Vzz's sign and axis say little.", "The remaining notes are on the crystal's structure and ground state.", "The crystal's relaxation began in space group Cc with 68 atoms in the primitive cell, and ended within 0.03 Å of the higher symmetry of space group C2/c."]}, "run_times": {"this_property": ["r²SCAN+rVV10 single point with electric field gradients (68 atoms, 81 k-points): 45 s on 16 vCPUs (Intel Xeon).", "r²SCAN+rVV10 single point (68 atoms, 81 k-points): 56 s on 16 vCPUs (Intel Xeon).", "Together these used 27 vCPU-minutes."]}}